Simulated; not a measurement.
{"series": "On fluorides and fluorinated surfaces, CH₃COOH hands one CH₃COO to a metal atom, and leaves with one of the surface's halogen atoms", "what_changes": "the surface", "about": "These values are gathered from the members' own records, and the series may have further members that aren't given here. A pair of members is compared in the methods that have both. The methods disagree on it if two put it in opposite orders, each by more than any stated margin, and it's otherwise too close to tell if one is within that margin. Signs are counted likewise. A percentage is null where the mean size is within the margin. Agreement between methods doesn't show that they're right.", "quantities": [{"quantity": "the barrier from the lowest earlier minimum on the surface to the saddle, in eV", "methods_and_checks": [{"for": ["HfF₄(100)", "LiF(100)", "fluorinated monoclinic HfO₂(-111), with 18.3 F per nm²", "fluorinated wurtzite ZnO(10-10), with 11.9 F per nm²", "β-ZrF₄(100)"], "about": "A model of a step in thermal atomic layer etching. Materials and reagents are varied systematically, so this pair needn't be a known or workable etch. A star marks what is bound to the surface. Each gas is the one written molecule, though some would condense or form dimers, as those of Al and Ga do strongly. Plane-wave PAW DFT on slabs in the DFT code, with no zero-point terms. A learned potential proposed the structures, r²SCAN+rVV10 converged them, and any other method is a single point on those. This sort missed our check against the temperatures at which chlorosilanes begin to exchange Cl for F on fluoride powders, which tests only an order. Over 14 cases, the path's highest point over the free reagent in r²SCAN+rVV10 put 16 of 22 like pairs (73%) in the measured order, where the mark was 75% and chance gives 50%. No other reagent or sort of surface was tested. Si(CH₃)₄, which doesn't react, lay above SiCl₄ on 5 of the 5 fluorides that have both values, where the mark was 5 of 6. No single step's measured barrier was found. RPBE has no dispersion term, so can put a state that dispersion binds, as it does a large adsorbed molecule, far too high. The methods' agreement is therefore also counted without it. A search with twice the effort and another seed led DFT to a highest saddle or a product over 0.1 eV lower in 8 of 28 repeated cases (by up to 1.19 eV), and to another sort of outcome in 3. On bare oxides alone, it found a lower one in 4 of 7. "}, {"for": ["α-cristobalite SiO₂(101) with 4.9 F per nm²"], "about": "A model of a step in thermal atomic layer etching. Materials and reagents are varied systematically, so this pair needn't be a known or workable etch. A star marks what is bound to the surface. Each gas is the one written molecule, though some would condense or form dimers, as those of Al and Ga do strongly. Plane-wave PAW DFT on slabs in the DFT code, with no zero-point terms. A learned potential proposed the structures, r²SCAN+rVV10 converged them, and any other method is a single point on those. This sort missed our check against the temperatures at which chlorosilanes begin to exchange Cl for F on fluoride powders, which tests only an order. Over 14 cases, the path's highest point over the free reagent in r²SCAN+rVV10 put 16 of 22 like pairs (73%) in the measured order, where the mark was 75% and chance gives 50%. No other reagent or sort of surface was tested. Si(CH₃)₄, which doesn't react, lay above SiCl₄ on 5 of the 5 fluorides that have both values, where the mark was 5 of 6. No single step's measured barrier was found. RPBE has no dispersion term, so can put a state that dispersion binds, as it does a large adsorbed molecule, far too high. The methods' agreement is therefore also counted without it. A value “on a cluster” is a hybrid's on the slab, corrected to the named method on a cluster that is cut from it, and so isn't independent of that hybrid's. A search with twice the effort and another seed led DFT to a highest saddle or a product over 0.1 eV lower in 8 of 28 repeated cases (by up to 1.19 eV), and to another sort of outcome in 3. On bare oxides alone, it found a lower one in 4 of 7. "}], "members": [{"member": "HfF₄(100)", "note": "F* + CH₃COOH → CH₃COO* + HF. H goes to a terminal F of the same Hf atom. In r²SCAN+rVV10 this path's own products lie 0.5 eV above the saddle. Its own record lists a doubt.", "r²SCAN+rVV10": 1.15, "HSE06-D3(BJ)": 1.24, "rev-vdW-DF2": 1.13, "RPBE": 1.23, "ωB97M-V": 1.2}, {"member": "LiF(100)", "note": "F* + CH₃COOH → CH₃COO* + HF. H goes to a bridging F that isn't bonded to that Li atom. Once the gas had left, the ligand moved to another atom. No saddle was found on its path, and the barrier is unknown."}, {"member": "fluorinated monoclinic HfO₂(-111), with 18.3 F per nm²", "note": "F* + CH₃COOH → CH₃COO* + HF. H goes to a terminal F that isn't bonded to that Hf atom. A learned potential found a lower route with no saddle. Other bonds have also changed by the path's end. In r²SCAN+rVV10 another proposed path, which wasn't followed, has a saddle 1.1 eV lower. Once the gas had left, the ligand moved to another atom. It's on the prepared surface, which can rebuild to a lower form. Its path's highest saddle is another motion's."}, {"member": "fluorinated wurtzite ZnO(10-10), with 11.9 F per nm²", "note": "F* + CH₃COOH → CH₃COO* + HF. H goes to a bridging F of the same Zn atom. In r²SCAN+rVV10 this path's own products lie 0.5 eV above the saddle. It's on the prepared surface, which can rebuild to a lower form. Its own record lists a doubt.", "r²SCAN+rVV10": 0.58, "HSE06-D3(BJ)": 0.55, "rev-vdW-DF2": 0.53, "RPBE": 0.46, "ωB97M-V": 0.6}, {"member": "α-cristobalite SiO₂(101) with 4.9 F per nm²", "note": "F* + CH₃COOH → CH₃COO* + HF. H goes to a terminal F of the same Si atom.", "r²SCAN+rVV10": 0.97, "CCSD(T) on a cluster": 1.14, "HSE06-D3(BJ)": 0.98, "rev-vdW-DF2": 0.93, "RPBE": 1.05, "ωB97M-V": 1.04}, {"member": "β-ZrF₄(100)", "note": "F* + CH₃COOH → CH₃COO* + HF. H goes to a terminal F that isn't bonded to that Zr atom. In r²SCAN+rVV10 this path's own products lie 0.8 eV above the saddle. Its own record lists a doubt.", "r²SCAN+rVV10": 1.1, "HSE06-D3(BJ)": 1.29, "rev-vdW-DF2": 1.22, "RPBE": 1.64, "ωB97M-V": 1.11}], "agreement": {"margin": 0.03, "all methods but RPBE and CCSD(T) on a cluster": {"on_each_member's_sign": {"agree": 4, "disagree": 0}, "on_each_pair's_order": {"agree": 5, "disagree": 1}}, "all methods": {"on_each_member's_sign": {"agree": 4, "disagree": 0}, "on_each_pair's_order": {"agree": 5, "disagree": 1}}, "HSE06-D3(BJ) against r²SCAN+rVV10": {"on_each_member's_sign": {"agree": 4, "disagree": 0}, "on_each_pair's_order": {"agree": 5, "disagree": 1}, "mean_difference": 0.065, "mean_absolute_difference_as_percent_of_the_mean_size": 8.4, "mean_absolute_difference_in_changes_between_members_as_percent_of_their_mean_size": 40.2}, "rev-vdW-DF2 against r²SCAN+rVV10": {"on_each_member's_sign": {"agree": 4, "disagree": 0}, "on_each_pair's_order": {"agree": 5, "disagree": 1}, "mean_difference": 0.0025, "mean_absolute_difference_as_percent_of_the_mean_size": 6.1, "mean_absolute_difference_in_changes_between_members_as_percent_of_their_mean_size": 28.8}, "ωB97M-V against r²SCAN+rVV10": {"on_each_member's_sign": {"agree": 4, "disagree": 0}, "on_each_pair's_order": {"agree": 6, "disagree": 0}, "mean_difference": 0.0375, "mean_absolute_difference_as_percent_of_the_mean_size": 3.9, "mean_absolute_difference_in_changes_between_members_as_percent_of_their_mean_size": 11.4}, "RPBE against r²SCAN+rVV10": {"on_each_member's_sign": {"agree": 4, "disagree": 0}, "on_each_pair's_order": {"agree": 5, "disagree": 1}, "mean_difference": 0.145, "mean_absolute_difference_as_percent_of_the_mean_size": 21.6, "mean_absolute_difference_in_changes_between_members_as_percent_of_their_mean_size": 107.6}}}, {"quantity": "the saddle's energy from the gas, in eV", "methods_and_checks": [{"for": ["HfF₄(100)", "LiF(100)", "fluorinated monoclinic HfO₂(-111), with 18.3 F per nm²", "fluorinated wurtzite ZnO(10-10), with 11.9 F per nm²", "β-ZrF₄(100)"], "about": "A model of a step in thermal atomic layer etching. Materials and reagents are varied systematically, so this pair needn't be a known or workable etch. A star marks what is bound to the surface. Each gas is the one written molecule, though some would condense or form dimers, as those of Al and Ga do strongly. Plane-wave PAW DFT on slabs in the DFT code, with no zero-point terms. A learned potential proposed the structures, r²SCAN+rVV10 converged them, and any other method is a single point on those. This sort missed our check against the temperatures at which chlorosilanes begin to exchange Cl for F on fluoride powders, which tests only an order. Over 14 cases, the path's highest point over the free reagent in r²SCAN+rVV10 put 16 of 22 like pairs (73%) in the measured order, where the mark was 75% and chance gives 50%. No other reagent or sort of surface was tested. Si(CH₃)₄, which doesn't react, lay above SiCl₄ on 5 of the 5 fluorides that have both values, where the mark was 5 of 6. No single step's measured barrier was found. RPBE has no dispersion term, so can put a state that dispersion binds, as it does a large adsorbed molecule, far too high. The methods' agreement is therefore also counted without it. A search with twice the effort and another seed led DFT to a highest saddle or a product over 0.1 eV lower in 8 of 28 repeated cases (by up to 1.19 eV), and to another sort of outcome in 3. On bare oxides alone, it found a lower one in 4 of 7. "}, {"for": ["α-cristobalite SiO₂(101) with 4.9 F per nm²"], "about": "A model of a step in thermal atomic layer etching. Materials and reagents are varied systematically, so this pair needn't be a known or workable etch. A star marks what is bound to the surface. Each gas is the one written molecule, though some would condense or form dimers, as those of Al and Ga do strongly. Plane-wave PAW DFT on slabs in the DFT code, with no zero-point terms. A learned potential proposed the structures, r²SCAN+rVV10 converged them, and any other method is a single point on those. This sort missed our check against the temperatures at which chlorosilanes begin to exchange Cl for F on fluoride powders, which tests only an order. Over 14 cases, the path's highest point over the free reagent in r²SCAN+rVV10 put 16 of 22 like pairs (73%) in the measured order, where the mark was 75% and chance gives 50%. No other reagent or sort of surface was tested. Si(CH₃)₄, which doesn't react, lay above SiCl₄ on 5 of the 5 fluorides that have both values, where the mark was 5 of 6. No single step's measured barrier was found. RPBE has no dispersion term, so can put a state that dispersion binds, as it does a large adsorbed molecule, far too high. The methods' agreement is therefore also counted without it. A value “on a cluster” is a hybrid's on the slab, corrected to the named method on a cluster that is cut from it, and so isn't independent of that hybrid's. A search with twice the effort and another seed led DFT to a highest saddle or a product over 0.1 eV lower in 8 of 28 repeated cases (by up to 1.19 eV), and to another sort of outcome in 3. On bare oxides alone, it found a lower one in 4 of 7. "}], "members": [{"member": "HfF₄(100)", "note": "F* + CH₃COOH → CH₃COO* + HF. H goes to a terminal F of the same Hf atom. In r²SCAN+rVV10 this path's own products lie 0.5 eV above the saddle. Its own record lists a doubt.", "r²SCAN+rVV10": -0.76, "HSE06-D3(BJ)": -0.52, "rev-vdW-DF2": -0.48, "RPBE": 0.56, "ωB97M-V": -0.72}, {"member": "LiF(100)", "note": "F* + CH₃COOH → CH₃COO* + HF. H goes to a bridging F that isn't bonded to that Li atom. Once the gas had left, the ligand moved to another atom. No saddle was found on its path, and the barrier is unknown."}, {"member": "fluorinated monoclinic HfO₂(-111), with 18.3 F per nm²", "note": "F* + CH₃COOH → CH₃COO* + HF. H goes to a terminal F that isn't bonded to that Hf atom. A learned potential found a lower route with no saddle. Other bonds have also changed by the path's end. In r²SCAN+rVV10 another proposed path, which wasn't followed, has a saddle 1.1 eV lower. Once the gas had left, the ligand moved to another atom. It's on the prepared surface, which can rebuild to a lower form. Its path's highest saddle is another motion's."}, {"member": "fluorinated wurtzite ZnO(10-10), with 11.9 F per nm²", "note": "F* + CH₃COOH → CH₃COO* + HF. H goes to a bridging F of the same Zn atom. In r²SCAN+rVV10 this path's own products lie 0.5 eV above the saddle. It's on the prepared surface, which can rebuild to a lower form. Its own record lists a doubt.", "r²SCAN+rVV10": -0.78, "HSE06-D3(BJ)": -0.55, "rev-vdW-DF2": -0.49, "RPBE": 0.5, "ωB97M-V": -0.65}, {"member": "α-cristobalite SiO₂(101) with 4.9 F per nm²", "note": "F* + CH₃COOH → CH₃COO* + HF. H goes to a terminal F of the same Si atom.", "r²SCAN+rVV10": 0.43, "CCSD(T) on a cluster": 0.62, "HSE06-D3(BJ)": 0.5, "rev-vdW-DF2": 0.51, "RPBE": 1.15, "ωB97M-V": 0.5}, {"member": "β-ZrF₄(100)", "note": "F* + CH₃COOH → CH₃COO* + HF. H goes to a terminal F that isn't bonded to that Zr atom. In r²SCAN+rVV10 this path's own products lie 0.8 eV above the saddle. Its own record lists a doubt.", "r²SCAN+rVV10": -0.66, "HSE06-D3(BJ)": -0.33, "rev-vdW-DF2": -0.26, "RPBE": 1.11, "ωB97M-V": -0.65}], "agreement": {"margin": 0.03, "all methods but RPBE and CCSD(T) on a cluster": {"on_each_member's_sign": {"agree": 4, "disagree": 0}, "on_each_pair's_order": {"agree": 4, "disagree": 0, "too_close_to_tell": 2}}, "all methods": {"on_each_member's_sign": {"agree": 1, "disagree": 3}, "on_each_pair's_order": {"agree": 4, "disagree": 1, "too_close_to_tell": 1}}, "HSE06-D3(BJ) against r²SCAN+rVV10": {"on_each_member's_sign": {"agree": 4, "disagree": 0}, "on_each_pair's_order": {"agree": 5, "disagree": 0, "too_close_to_tell": 1}, "mean_difference": 0.217, "mean_absolute_difference_as_percent_of_the_mean_size": 33.1, "mean_absolute_difference_in_changes_between_members_as_percent_of_their_mean_size": 21.2}, "rev-vdW-DF2 against r²SCAN+rVV10": {"on_each_member's_sign": {"agree": 4, "disagree": 0}, "on_each_pair's_order": {"agree": 5, "disagree": 0, "too_close_to_tell": 1}, "mean_difference": 0.263, "mean_absolute_difference_as_percent_of_the_mean_size": 39.9, "mean_absolute_difference_in_changes_between_members_as_percent_of_their_mean_size": 26.0}, "ωB97M-V against r²SCAN+rVV10": {"on_each_member's_sign": {"agree": 4, "disagree": 0}, "on_each_pair's_order": {"agree": 4, "disagree": 0, "too_close_to_tell": 2}, "mean_difference": 0.0625, "mean_absolute_difference_as_percent_of_the_mean_size": 9.5, "mean_absolute_difference_in_changes_between_members_as_percent_of_their_mean_size": 10.5}, "RPBE against r²SCAN+rVV10": {"on_each_member's_sign": {"agree": 1, "disagree": 3}, "on_each_pair's_order": {"agree": 5, "disagree": 0, "too_close_to_tell": 1}, "mean_difference": 1.27, "mean_absolute_difference_as_percent_of_the_mean_size": 193.5, "mean_absolute_difference_in_changes_between_members_as_percent_of_their_mean_size": 85.5}}}, {"quantity": "the adsorption energy, in eV", "methods_and_checks": [{"for": ["HfF₄(100)", "LiF(100)", "fluorinated monoclinic HfO₂(-111), with 18.3 F per nm²", "fluorinated wurtzite ZnO(10-10), with 11.9 F per nm²", "β-ZrF₄(100)"], "about": "A model of a step in thermal atomic layer etching. Materials and reagents are varied systematically, so this pair needn't be a known or workable etch. A star marks what is bound to the surface. Each gas is the one written molecule, though some would condense or form dimers, as those of Al and Ga do strongly. Plane-wave PAW DFT on slabs in the DFT code, with no zero-point terms. A learned potential proposed the structures, r²SCAN+rVV10 converged them, and any other method is a single point on those. This sort missed our check against the temperatures at which chlorosilanes begin to exchange Cl for F on fluoride powders, which tests only an order. Over 14 cases, the path's highest point over the free reagent in r²SCAN+rVV10 put 16 of 22 like pairs (73%) in the measured order, where the mark was 75% and chance gives 50%. No other reagent or sort of surface was tested. Si(CH₃)₄, which doesn't react, lay above SiCl₄ on 5 of the 5 fluorides that have both values, where the mark was 5 of 6. No single step's measured barrier was found. RPBE has no dispersion term, so can put a state that dispersion binds, as it does a large adsorbed molecule, far too high. The methods' agreement is therefore also counted without it. A search with twice the effort and another seed led DFT to a highest saddle or a product over 0.1 eV lower in 8 of 28 repeated cases (by up to 1.19 eV), and to another sort of outcome in 3. On bare oxides alone, it found a lower one in 4 of 7. "}, {"for": ["α-cristobalite SiO₂(101) with 4.9 F per nm²"], "about": "A model of a step in thermal atomic layer etching. Materials and reagents are varied systematically, so this pair needn't be a known or workable etch. A star marks what is bound to the surface. Each gas is the one written molecule, though some would condense or form dimers, as those of Al and Ga do strongly. Plane-wave PAW DFT on slabs in the DFT code, with no zero-point terms. A learned potential proposed the structures, r²SCAN+rVV10 converged them, and any other method is a single point on those. This sort missed our check against the temperatures at which chlorosilanes begin to exchange Cl for F on fluoride powders, which tests only an order. Over 14 cases, the path's highest point over the free reagent in r²SCAN+rVV10 put 16 of 22 like pairs (73%) in the measured order, where the mark was 75% and chance gives 50%. No other reagent or sort of surface was tested. Si(CH₃)₄, which doesn't react, lay above SiCl₄ on 5 of the 5 fluorides that have both values, where the mark was 5 of 6. No single step's measured barrier was found. RPBE has no dispersion term, so can put a state that dispersion binds, as it does a large adsorbed molecule, far too high. The methods' agreement is therefore also counted without it. A value “on a cluster” is a hybrid's on the slab, corrected to the named method on a cluster that is cut from it, and so isn't independent of that hybrid's. A search with twice the effort and another seed led DFT to a highest saddle or a product over 0.1 eV lower in 8 of 28 repeated cases (by up to 1.19 eV), and to another sort of outcome in 3. On bare oxides alone, it found a lower one in 4 of 7. "}], "members": [{"member": "HfF₄(100)", "note": "F* + CH₃COOH → CH₃COO* + HF. Its own record lists a doubt.", "r²SCAN+rVV10": -1.91, "HSE06-D3(BJ)": -1.76, "rev-vdW-DF2": -1.61, "RPBE": -0.67, "ωB97M-V": -1.91}, {"member": "LiF(100)", "note": "F* + CH₃COOH → CH₃COO* + HF. Once the gas had left, the ligand moved to another atom. Its own record lists a doubt.", "r²SCAN+rVV10": -0.67, "HSE06-D3(BJ)": -0.69, "rev-vdW-DF2": -0.56, "RPBE": -0.16, "ωB97M-V": -0.6}, {"member": "fluorinated monoclinic HfO₂(-111), with 18.3 F per nm²", "note": "F* + CH₃COOH → CH₃COO* + HF. Once the gas had left, the ligand moved to another atom. It's on the prepared surface, which can rebuild to a lower form. Its own record lists a doubt.", "r²SCAN+rVV10": -1.5, "HSE06-D3(BJ)": -1.49, "rev-vdW-DF2": -1.23, "RPBE": -0.3, "ωB97M-V": -1.49}, {"member": "fluorinated wurtzite ZnO(10-10), with 11.9 F per nm²", "note": "F* + CH₃COOH → CH₃COO* + HF. It's on the prepared surface, which can rebuild to a lower form. Its own record lists a doubt.", "r²SCAN+rVV10": -1.36, "HSE06-D3(BJ)": -1.1, "rev-vdW-DF2": -1.02, "RPBE": 0.04, "ωB97M-V": -1.25}, {"member": "α-cristobalite SiO₂(101) with 4.9 F per nm²", "note": "F* + CH₃COOH → CH₃COO* + HF.", "r²SCAN+rVV10": -0.54, "CCSD(T) on a cluster": -0.52, "HSE06-D3(BJ)": -0.48, "rev-vdW-DF2": -0.42, "RPBE": 0.1, "ωB97M-V": -0.53}, {"member": "β-ZrF₄(100)", "note": "F* + CH₃COOH → CH₃COO* + HF. Its own record lists a doubt.", "r²SCAN+rVV10": -1.76, "HSE06-D3(BJ)": -1.62, "rev-vdW-DF2": -1.48, "RPBE": -0.53, "ωB97M-V": -1.75}], "agreement": {"margin": 0.03, "all methods but RPBE and CCSD(T) on a cluster": {"on_each_member's_sign": {"agree": 6, "disagree": 0}, "on_each_pair's_order": {"agree": 15, "disagree": 0}}, "all methods": {"on_each_member's_sign": {"agree": 4, "disagree": 2}, "on_each_pair's_order": {"agree": 14, "disagree": 1}}, "HSE06-D3(BJ) against r²SCAN+rVV10": {"on_each_member's_sign": {"agree": 6, "disagree": 0}, "on_each_pair's_order": {"agree": 15, "disagree": 0}, "mean_difference": 0.1, "mean_absolute_difference_as_percent_of_the_mean_size": 8.3, "mean_absolute_difference_in_changes_between_members_as_percent_of_their_mean_size": 18.5}, "rev-vdW-DF2 against r²SCAN+rVV10": {"on_each_member's_sign": {"agree": 6, "disagree": 0}, "on_each_pair's_order": {"agree": 15, "disagree": 0}, "mean_difference": 0.237, "mean_absolute_difference_as_percent_of_the_mean_size": 18.3, "mean_absolute_difference_in_changes_between_members_as_percent_of_their_mean_size": 16.6}, "ωB97M-V against r²SCAN+rVV10": {"on_each_member's_sign": {"agree": 6, "disagree": 0}, "on_each_pair's_order": {"agree": 15, "disagree": 0}, "mean_difference": 0.035, "mean_absolute_difference_as_percent_of_the_mean_size": 2.7, "mean_absolute_difference_in_changes_between_members_as_percent_of_their_mean_size": 7.1}, "RPBE against r²SCAN+rVV10": {"on_each_member's_sign": {"agree": 4, "disagree": 2}, "on_each_pair's_order": {"agree": 14, "disagree": 1}, "mean_difference": 1.04, "mean_absolute_difference_as_percent_of_the_mean_size": 80.4, "mean_absolute_difference_in_changes_between_members_as_percent_of_their_mean_size": 61.2}}}, {"quantity": "the reaction energy, in eV", "methods_and_checks": [{"for": ["HfF₄(100)", "LiF(100)", "fluorinated monoclinic HfO₂(-111), with 18.3 F per nm²", "fluorinated wurtzite ZnO(10-10), with 11.9 F per nm²", "β-ZrF₄(100)"], "about": "A model of a step in thermal atomic layer etching. Materials and reagents are varied systematically, so this pair needn't be a known or workable etch. A star marks what is bound to the surface. Each gas is the one written molecule, though some would condense or form dimers, as those of Al and Ga do strongly. Plane-wave PAW DFT on slabs in the DFT code, with no zero-point terms. A learned potential proposed the structures, r²SCAN+rVV10 converged them, and any other method is a single point on those. This sort missed our check against the temperatures at which chlorosilanes begin to exchange Cl for F on fluoride powders, which tests only an order. Over 14 cases, the path's highest point over the free reagent in r²SCAN+rVV10 put 16 of 22 like pairs (73%) in the measured order, where the mark was 75% and chance gives 50%. No other reagent or sort of surface was tested. Si(CH₃)₄, which doesn't react, lay above SiCl₄ on 5 of the 5 fluorides that have both values, where the mark was 5 of 6. No single step's measured barrier was found. RPBE has no dispersion term, so can put a state that dispersion binds, as it does a large adsorbed molecule, far too high. The methods' agreement is therefore also counted without it. A search with twice the effort and another seed led DFT to a highest saddle or a product over 0.1 eV lower in 8 of 28 repeated cases (by up to 1.19 eV), and to another sort of outcome in 3. On bare oxides alone, it found a lower one in 4 of 7. "}, {"for": ["α-cristobalite SiO₂(101) with 4.9 F per nm²"], "about": "A model of a step in thermal atomic layer etching. Materials and reagents are varied systematically, so this pair needn't be a known or workable etch. A star marks what is bound to the surface. Each gas is the one written molecule, though some would condense or form dimers, as those of Al and Ga do strongly. Plane-wave PAW DFT on slabs in the DFT code, with no zero-point terms. A learned potential proposed the structures, r²SCAN+rVV10 converged them, and any other method is a single point on those. This sort missed our check against the temperatures at which chlorosilanes begin to exchange Cl for F on fluoride powders, which tests only an order. Over 14 cases, the path's highest point over the free reagent in r²SCAN+rVV10 put 16 of 22 like pairs (73%) in the measured order, where the mark was 75% and chance gives 50%. No other reagent or sort of surface was tested. Si(CH₃)₄, which doesn't react, lay above SiCl₄ on 5 of the 5 fluorides that have both values, where the mark was 5 of 6. No single step's measured barrier was found. RPBE has no dispersion term, so can put a state that dispersion binds, as it does a large adsorbed molecule, far too high. The methods' agreement is therefore also counted without it. A value “on a cluster” is a hybrid's on the slab, corrected to the named method on a cluster that is cut from it, and so isn't independent of that hybrid's. A search with twice the effort and another seed led DFT to a highest saddle or a product over 0.1 eV lower in 8 of 28 repeated cases (by up to 1.19 eV), and to another sort of outcome in 3. On bare oxides alone, it found a lower one in 4 of 7. "}], "members": [{"member": "HfF₄(100)", "note": "F* + CH₃COOH → CH₃COO* + HF. The surface after is in the lowest form that was found with the ligand on that atom, and not the path's own. Its own record lists a doubt.", "r²SCAN+rVV10": -0.82, "rev-vdW-DF2": -0.62, "RPBE": 0.11, "HSE06-D3(BJ)": -0.79, "ωB97M-V": -0.86}, {"member": "LiF(100)", "note": "F* + CH₃COOH → CH₃COO* + HF. Once the gas had left, the ligand moved to another atom. Its own record lists a doubt.", "r²SCAN+rVV10": 0.58, "HSE06-D3(BJ)": 0.44, "rev-vdW-DF2": 0.62, "RPBE": 0.95, "ωB97M-V": 0.55}, {"member": "fluorinated monoclinic HfO₂(-111), with 18.3 F per nm²", "note": "F* + CH₃COOH → CH₃COO* + HF. Once the gas had left, the ligand moved to another atom. A first search with the ligand held on the reacting atom put it 0.3 eV higher in r²SCAN+rVV10. It's on the prepared surface, which can rebuild to a lower form. Its own record lists a doubt.", "r²SCAN+rVV10": -0.63, "HSE06-D3(BJ)": -0.75, "rev-vdW-DF2": -0.49, "RPBE": 0.22, "ωB97M-V": -0.7}, {"member": "fluorinated wurtzite ZnO(10-10), with 11.9 F per nm²", "note": "F* + CH₃COOH → CH₃COO* + HF. It's on the prepared surface, which can rebuild to a lower form. The surface after is in the lowest form that was found with the ligand on that atom, and not the path's own. In that form the metal atom has moved by 4.7 Å, and the value includes that. In that form, 1 of the surface's own O has changed site. That state's energy includes this, on which the methods can differ much. Its own record lists a doubt.", "r²SCAN+rVV10": -0.81, "rev-vdW-DF2": -0.6, "RPBE": -0.03, "HSE06-D3(BJ)": -0.73, "ωB97M-V": -0.83}, {"member": "α-cristobalite SiO₂(101) with 4.9 F per nm²", "note": "F* + CH₃COOH → CH₃COO* + HF.", "r²SCAN+rVV10": 0.5, "CCSD(T) on a cluster": 0.44, "HSE06-D3(BJ)": 0.44, "rev-vdW-DF2": 0.49, "RPBE": 0.75, "ωB97M-V": 0.44}, {"member": "β-ZrF₄(100)", "note": "F* + CH₃COOH → CH₃COO* + HF. The surface after is in the lowest form that was found with the ligand on that atom, and not the path's own. Its own record lists a doubt.", "r²SCAN+rVV10": -0.7, "rev-vdW-DF2": -0.52, "RPBE": 0.21, "HSE06-D3(BJ)": -0.69, "ωB97M-V": -0.74}], "agreement": {"margin": 0.03, "all methods but RPBE and CCSD(T) on a cluster": {"on_each_member's_sign": {"agree": 6, "disagree": 0}, "on_each_pair's_order": {"agree": 11, "disagree": 1, "too_close_to_tell": 3}}, "all methods": {"on_each_member's_sign": {"agree": 2, "disagree": 3, "too_close_to_tell": 1}, "on_each_pair's_order": {"agree": 11, "disagree": 2, "too_close_to_tell": 2}}, "rev-vdW-DF2 against r²SCAN+rVV10": {"on_each_member's_sign": {"agree": 6, "disagree": 0}, "on_each_pair's_order": {"agree": 13, "disagree": 0, "too_close_to_tell": 2}, "mean_difference": 0.127, "mean_absolute_difference_as_percent_of_the_mean_size": 19.3, "mean_absolute_difference_in_changes_between_members_as_percent_of_their_mean_size": 14.7}, "HSE06-D3(BJ) against r²SCAN+rVV10": {"on_each_member's_sign": {"agree": 6, "disagree": 0}, "on_each_pair's_order": {"agree": 11, "disagree": 1, "too_close_to_tell": 3}, "mean_difference": -0.0333, "mean_absolute_difference_as_percent_of_the_mean_size": 10.9, "mean_absolute_difference_in_changes_between_members_as_percent_of_their_mean_size": 14.7}, "ωB97M-V against r²SCAN+rVV10": {"on_each_member's_sign": {"agree": 6, "disagree": 0}, "on_each_pair's_order": {"agree": 14, "disagree": 0, "too_close_to_tell": 1}, "mean_difference": -0.0433, "mean_absolute_difference_as_percent_of_the_mean_size": 6.4, "mean_absolute_difference_in_changes_between_members_as_percent_of_their_mean_size": 3.1}, "RPBE against r²SCAN+rVV10": {"on_each_member's_sign": {"agree": 2, "disagree": 3, "too_close_to_tell": 1}, "on_each_pair's_order": {"agree": 13, "disagree": 0, "too_close_to_tell": 2}, "mean_difference": 0.682, "mean_absolute_difference_as_percent_of_the_mean_size": 101.2, "mean_absolute_difference_in_changes_between_members_as_percent_of_their_mean_size": 46.3}}}]}